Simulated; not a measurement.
{"formula": "YCr6S8", "space_group": "R-3", "property": "Bader charges", "method": {"name": "r²SCAN, with Bader's analysis of the density", "program": "our DFT code", "known_error": "In our tests on over 100 crystals, our DFT code's and VASP's mean charges of an element differed by 0.01 e in the median, and by about 0.3 e at most, in perchlorates, where our DFT code's match a calculation with all the electrons."}, "notes": ["Sites are numbered by element in the order of the structure's list, and are given only where an element's atoms differ by 0.05 e or more.", "A range is over the atoms of one site, which the magnetic order or its distortion makes unlike.", "A Bader charge is not an oxidation state: in a salt it's usually smaller, and in an alloy it also counts how the atoms share the space.", "Our own script averages the atoms' charges, and gives any maximum of the density on a bond between two like atoms of a non-metal or metalloid to those atoms.", "Electrons between the atoms, as in an electride, count as an atom's unless the density has a maximum there.", "The remaining notes are on the crystal's structure and ground state.", "r²SCAN can give a metal moments that are too large, or that the real one lacks, and can choose the wrong order.", "r²SCAN's large moments on Cr made several metals' volumes over 5% too large in our tests.", "r²SCAN puts the magnetic metals Cr, Fe and Co too low in energy beside many of their compounds, so this crystal's energy above the hull may be too high."], "caution": "The crystal's structure or ground state is in some doubt; see the notes after the results.", "structure": {"cell": {"a": 9.122, "c": 11.152}, "sites": [["Y", "3a", 0, 0, 0], ["Cr", "18f", 0.0236, 0.1942, 0.3919], ["S", "6c", 0, 0, 0.2446], ["S", "18f", 0.0102, 0.3912, 0.2512]], "relaxed_in": "r²SCAN", "starting_structure": "a guess, made by putting other elements into another crystal's structure, and relaxing or resizing it with learned potentials"}, "values": {"mean_charges_e": {"Y": 2.1, "Cr": 1.13, "S": -1.11}, "charges_of_unlike_sites_e": {"Cr": {"from": 1.09, "to": 1.16}}, "mean_basin_volumes_Å3": {"Y": 15.9, "Cr": 10.6, "S": 23.6}}, "ground_state": {"method": "r²SCAN", "program": "our DFT code", "energy_above_hull_meV_per_atom": 79, "magnetic_order": "antiferromagnetic"}, "notes_on_the_results": {"notes": ["The remaining notes are on the crystal's structure and ground state.", "A non-collinear magnetic order, of which none was calculated, is likely to be lower.", "In its magnetic order, a distortion strains the crystal by up to 1.3% and shifts atoms by up to 0.07 Å, which is averaged out in the structure that is given.", "The ground state's bands, in r²SCAN, touch or overlap only slightly, and that functional can close a real gap."]}, "run_times": {"this_property": ["Our DFT code, r²SCAN single point with Bader charges (30 atoms, 6×6×6 k-mesh, spin-polarised): 3.4 min on 16 vCPUs (AMD EPYC)."]}}